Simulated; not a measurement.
{"material": "amorphous Hf₄₁Al₃₉Si₂₀ oxynitride with 45% N", "nominal_atomic_percent": {"Al": 15.77, "Hf": 16.58, "N": 26.81, "O": 32.76, "Si": 8.09}, "how_its_cells_were_made": "The learned potential PET-MAD-S 1.6 cooled 6 melts of about 99 atoms (starting temperature 4100 to 4500 K) at 89 to 99 K/ps, with its pressure corrected to DFT's, to 45% of their starting temperature, and then to 300 K in a few ps. VASP, in r²SCAN+rVV10 without spin, then relaxed each glass's atoms and volume at 0 K. Springs kept the hot anions from pairing. So fast a quench leaves more disorder than a real glass has, and the composition may really crystallise or unmix.", "cell": "Number 5 of 6. One cell's values scatter about the glass's.", "atoms_in_the_cell": {"Al": 17, "Hf": 16, "N": 27, "O": 33, "Si": 8}, "structure": {"method": "A learned potential's quench, last relaxed in r²SCAN+rVV10 by our DFT code.", "cubic_cell_side_angstrom": 10.506, "positions_angstrom": {"Al": [[9.78, 10.48, 9.89], [6.06, 8.69, 6.33], [5.01, 0.18, 4.02], [8.99, 9.43, 2.31], [2.03, 7.82, 1.94], [8.04, 2.35, 0.2], [8.08, 0.0, 7.85], [5.91, 5.21, 3.68], [9.79, 8.11, 7.72], [10.24, 7.8, 0.01], [8.52, 2.55, 7.95], [4.79, 7.6, 2.95], [1.14, 1.69, 8.17], [6.53, 2.8, 6.01], [6.56, 4.33, 8.87], [3.67, 3.47, 8.56], [2.94, 5.38, 3.16]], "Hf": [[5.82, 1.01, 9.0], [4.45, 6.27, 0.07], [2.72, 0.18, 2.0], [1.49, 6.0, 8.05], [7.06, 7.57, 9.1], [2.23, 3.33, 0.55], [7.86, 5.75, 1.28], [1.47, 7.86, 5.1], [1.11, 0.75, 4.54], [4.22, 5.46, 6.32], [4.1, 2.7, 4.15], [1.25, 3.74, 5.98], [8.67, 5.47, 6.43], [3.49, 0.47, 6.51], [5.14, 3.01, 1.21], [10.27, 2.94, 2.47]], "N": [[3.92, 4.29, 10.4], [3.43, 1.96, 1.38], [2.73, 7.14, 6.56], [0.88, 0.19, 9.13], [6.5, 6.78, 2.67], [8.45, 2.06, 1.97], [6.45, 5.77, 10.04], [3.13, 0.86, 4.02], [0.74, 7.95, 8.92], [7.6, 3.99, 7.31], [8.36, 6.95, 7.68], [5.34, 7.31, 7.36], [5.73, 1.77, 2.98], [5.02, 1.7, 5.62], [4.79, 9.44, 2.57], [7.44, 8.65, 5.0], [1.81, 1.73, 6.42], [3.56, 6.79, 1.85], [3.29, 9.46, 8.23], [8.45, 1.15, 9.37], [1.55, 4.35, 2.2], [2.66, 4.49, 7.36], [1.42, 6.52, 3.56], [6.33, 2.77, 9.99], [9.48, 4.97, 2.27], [0.22, 5.51, 6.5], [10.29, 2.96, 8.04]], "O": [[10.05, 8.23, 5.87], [1.78, 9.75, 5.73], [0.67, 6.92, 1.19], [9.07, 10.46, 6.42], [4.25, 1.71, 8.15], [4.53, 6.46, 4.36], [3.31, 6.89, 9.08], [2.27, 9.14, 0.46], [6.54, 9.61, 7.9], [4.46, 4.37, 2.77], [5.09, 4.36, 7.87], [0.24, 2.7, 4.45], [5.45, 0.28, 0.27], [2.85, 4.33, 4.77], [1.84, 9.08, 3.18], [0.95, 1.12, 2.43], [9.65, 10.09, 3.91], [6.85, 4.08, 2.44], [8.62, 7.15, 0.06], [4.81, 9.56, 5.46], [7.39, 9.72, 1.74], [7.17, 1.52, 7.28], [8.65, 3.99, 10.04], [8.95, 7.75, 2.96], [0.69, 5.03, 9.68], [2.21, 2.64, 9.18], [8.9, 9.22, 8.83], [9.95, 9.43, 0.82], [7.73, 2.67, 4.65], [5.73, 8.25, 0.18], [0.15, 2.74, 0.34], [7.67, 5.95, 4.72], [5.57, 4.23, 5.16]], "Si": [[7.64, 7.35, 3.85], [1.89, 9.35, 9.28], [3.75, 7.88, 7.77], [8.97, 9.38, 5.24], [7.27, 2.5, 3.11], [5.88, 9.54, 1.23], [10.24, 3.74, 9.59], [0.49, 5.69, 2.37]]}}, "density": {"method": "The volume that VASP's r²SCAN+rVV10 gave after the learned potential's quench.", "known_error": "It was 4% from the measured density (root mean square) in 45 oxide glasses and dense films.", "g_per_cm3": 6.37}, "thermal_conductivity": {"method": "Calculated by the harmonic theory of Allen and Feldman, in r²SCAN+rVV10 without spin, by our plane-wave PAW DFT code. That relaxed the cell's atoms again at its volume, to 0.003 eV/Å, and found its force constants by perturbation theory, at 500 eV and Γ. They were interpolated to 4×4×4 wavevectors, with the long-ranged forces of the Born charges. A mode's diffusivity sums its couplings to the others by the heat flux, and we gave that sum's delta function a Gaussian's standard deviation of 1.4 meV, which is four spacings of the lower half of the modes. The modes have Bose–Einstein statistics, and the structure is frozen at every temperature. Anharmonicity, the long free paths of sound waves, any electrons' heat and a film's interfaces are left out.", "known_error": "It usually reads low, and it failed its check on films. For about 55 bulk oxide glasses at room temperature, it gave a median 0.8 of the measured value, and 0.65 to 1.1 for eight in ten. About a quarter of those were measured as diffusivities, which we multiplied by our own heat capacities. For 19 oxide and nitride films the median was 0.8 too, but that range was 0.5 to 1.6, and it predicted the changes between one laboratory's films no better than assuming none. In–Zn and In–Ga–Zn oxides read 0.45 to 0.75, and no oxide of Hf or Zr could be checked. Other temperatures are nearly unchecked, and the cold values can be much lower still, as Si₃N₄'s was at 100 K.", "at_300_k_w_per_m_k": 0.824, "along_x_y_and_z_at_300_k_w_per_m_k": [0.833, 0.794, 0.844], "by_temperature_w_per_m_k": {"100 K": 0.324, "150 K": 0.49, "200 K": 0.629, "250 K": 0.739, "300 K": 0.824, "400 K": 0.937, "500 K": 1.0, "600 K": 1.05}}, "dielectric_response": {"method": "Perturbation theory in r²SCAN+rVV10 by our DFT code, on a shifted 2×2×2 mesh, with the ions' part from the harmonic modes at Γ. One soft mode can dominate that part in a cell.", "known_error": "These weren't themselves checked against measurements. In 356 oxide cells both constants were a median 2% above those of a method in VASP, whose static constant erred by about 25% against measured oxides. That one was 1.6 to 1.8 times too high for five of nine films with much La or Zr, and only 0.4 to 0.6 of the four highest measured constants, those of Nb₂O₅, SrTa₂O₆, LaLuO₃ and a bismuth borate.", "electronic_dielectric_constant": 4.47, "static_dielectric_constant": 17.4, "mean_born_charges_e": {"Al": 2.9, "Hf": 4.65, "N": -2.74, "O": -2.31, "Si": 3.3}}, "run_times": ["r²SCAN+rVV10 relaxation, perturbation theory with a field and Allen–Feldman sums in our DFT code (101 atoms): 524 s on 16 vCPUs (AMD EPYC)."]}